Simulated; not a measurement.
{"kind": "a ferroelectric domain wall's energy and its barrier to moving", "material": "GaN", "phase": "wurtzite (P6₃mc), whose non-polar parent has flat hexagonal layers. That phase is assumed, and needn't be the stable one, nor switch in practice", "condition": "a bulk crystal strained across its polar axis, by −4% in both directions, with c relaxed, as in a film", "wall": "180° wall on (10-10), the zigzag inversion boundary IDB*", "method": "Plane-wave PAW DFT at 0 K, with no applied field and no zero-point energy, in our DFT code, whose builds are named with the runs below. The main method is r²SCAN+rVV10, on whose forces the structures were relaxed. The periodic cell has 36 sites and two walls, and is 24 Å long. Its first two vectors are the single domain's, and its third was free, under that domain's own stress, so that the energies are enthalpies. The two domains were joined at a plane and relaxed, from 3 starts. The learned potential PET-MAD then relaxed 15 shaken or shifted copies of one wall, and found no other low form that passed our tests. The step is a climbing elastic band of 7 images, on which one wall moves by 2.64 Å to its next like place, everywhere at once. PET-MAD relaxed 4 starting paths, and DFT 2 of them, with steps that the potential proposed. All that was done again in r²SCAN and PBEsol, each from its own relaxed crystal. The values in LDA and HSE06 are single points on the main method's structures, stretched to each one's own lattice, which tend to agree better than separate relaxations would. Our DFT code's energies are on a 4×6×1 k-mesh through Γ, where the relaxations had it shifted, at a cutoff of 540 eV (510 in HSE06). Its search for lower electronic states was on for each of those points, which were closed shells, without spin. A real wall moves far more easily, by small nuclei and with the help of heat.", "numerical_checks": "In a few early wurtzites and PbTiO₃, VASP's wall energies and barriers on the same structures lay within 3% of these. In 19 walls a search three times as wide changed no energy by over 0.1%, and lowered no barrier by over 3.4 mJ/m² (7%). In short cells of 17 wurtzites and PbTiO₃ the RPA's wall energies lay 3 to 14% over r²SCAN's, and its barriers within 9%. In AgI, CuI and CuBr its energies were 25 to 290% higher, and its barriers up to 41%. In nine fluorites its energies lay within 3%, but for the Pbca wall's, which were about 10 mJ/m² (35 to 71%) lower, and its barriers were up to 54% higher. In longer cells GaN's values moved by under 1%, and the energy and barrier of PbTiO₃'s 90° wall by 1.5 and 11%.", "series": ["The 180° wall on (10-10), the zigzag inversion boundary IDB*, in bulk GaN that is strained across its polar axis, changing the biaxial strain"], "lab_check": "No measured barrier or binding energy was found, nor any directly measured wall energy, so those are unchecked. The main method met five of six marks on walls' structure and gap, which were set beforehand. At GaN's (10-10) wall one domain's Ga layers lie 7.5 pm along c from the other's N layers, against a measured 8 ± 1 (7% less), and the wall expands by 4.7 pm, against 0 ± 4, which is the miss (1.7% of the planes' spacing; Labat et al., doi:10.1021/acsnano.5b03857). That plane is lower than (11-20), as is seen. The gap there is unchanged within 0.4%, where luminescence suggests a fall of 0.55% (arXiv:1607.04036). That met its mark only barely, so small changes of a gap shouldn't be trusted. In GaN with 31% Sc, the steps between facing columns are 2% larger for the metals, and 15% smaller for N, than those imaged in a film that its authors modelled at that share (arXiv:2312.08645).", "wall_energy_mJ_per_m2": {"r²SCAN+rVV10": 424.7, "r²SCAN": 398.2, "PBEsol": 396.0, "LDA": 433.6, "HSE06": 384.1}, "barrier_to_one_step_mJ_per_m2": {"r²SCAN+rVV10": 797.6, "r²SCAN": 782.0, "PBEsol": 764.1, "LDA": 816.8, "HSE06": 787.3}, "agreement": "The methods agree on the sign of the wall's energy, and span 11% of the largest value. The methods agree on the sign of the barrier, and span 6% of the largest value.", "frame": "The wall lies in the xy plane, with the domain A above it and B below, and a step moves it upwards, so that B grows. From the non-polar parent, A's cations are shifted against its anions towards +x, and B's towards −x, and at a 90° wall both towards +z as well. A row is a line of atoms along x.", "in_r²SCAN+rVV10": {"single_domain": {"lattice_Å": {"a": 3.05, "c": 5.277}, "tensile_stress_GPa": {"a": -20.9, "c": 0.0}, "change_of_polarisation_as_the_wall_passes_by_Berry_phases_µC_per_cm2": 304.4}, "expansion_across_the_wall_pm": 4, "offset_of_A's_cation_lattice_from_B's_along_x_and_y_pm": [77, 0], "rows_across_the_wall": {"columns": "element, height above the wall (Å), shift along x (Å) from the middle of its three anions in the basal plane and the two along c", "rows": ["Ga -4.4 -0.707", "Ga -3.5 -0.717", "Ga -1.8 -0.713", "Ga -0.9 -0.564", "Ga 0.9 0.564", "Ga 1.8 0.713", "Ga 3.5 0.717", "Ga 4.4 0.707", "Ga 6.2 0.709"]}, "bonds_and_charges": {"about": "An ion's neighbours are the counter-ions within 1.27 times the mean of its three shortest bonds.", "in_a_domain": {"Ga": {"ions_by_number_of_neighbours": {"4": 2}, "shortest_mean_longest_bond_Å": [1.898, 1.906, 1.93], "least_and_most_Bader_charge": [1.68, 1.68]}, "N": {"least_and_most_Bader_charge": [-1.68, -1.68]}}, "within_2.9_Å_of_the_wall": {"Ga": {"ions_by_number_of_neighbours": {"4": 4}, "shortest_mean_longest_bond_Å": [1.872, 1.895, 1.956], "least_and_most_Bader_charge": [1.68, 1.7]}, "N": {"least_and_most_Bader_charge": [-1.7, -1.68]}}, "the_same_at_the_top_of_the_step": {"Ga": {"ions_by_number_of_neighbours": {"3": 1, "4": 4}, "shortest_mean_longest_bond_Å": [1.831, 1.887, 2.028], "least_and_most_Bader_charge": [1.66, 1.7]}, "N": {"least_and_most_Bader_charge": [-1.72, -1.68]}}}, "step": {"wall's_area_in_the_cell_Å2": 16.1, "images'_energies_meV": [0, 62, 497, 801, 732, 731, 802, 316, 0], "share_of_the_step's_dipole_by_formal_charges": [0.0, 0.04, 0.17, 0.34, 0.45, 0.54, 0.66, 0.88, 1.0], "furthest_move": "Ga, by 0.75 Å", "order": "The cell's 2 moving rows go one after another.", "field_that_would_tilt_every_image_below_the_start_to_first_order_MV_per_cm": 36.0}}, "in_r²SCAN": {"lattice_Å": {"a": 3.056, "c": 5.285}, "tensile_stress_GPa": {"a": -20.7, "c": 0.0}, "change_of_polarisation_as_the_wall_passes_by_Berry_phases_µC_per_cm2": 302.3}, "in_PBEsol": {"lattice_Å": {"a": 3.055, "c": 5.288}, "tensile_stress_GPa": {"a": -19.7, "c": 0.0}, "change_of_polarisation_as_the_wall_passes_by_Berry_phases_µC_per_cm2": 303.2}, "band_edges": {"about": "On the k-mesh, with the potentials lined up in the middles of the domains.", "r²SCAN+rVV10": {"gap_of_a_single_domain_eV": 2.426, "gap_of_the_cell_with_walls_eV": 2.526, "shifts_of_its_valence_and_conduction_edges_eV": [-0.02, 0.08]}, "HSE06": {"gap_of_a_single_domain_eV": 3.328, "gap_of_the_cell_with_walls_eV": 3.435, "shifts_of_its_valence_and_conduction_edges_eV": [-0.03, 0.08]}}, "structure_in_r²SCAN+rVV10": {"about": "The atoms within 5.5 Å of the plane where the domains were joined, in Å.", "cell": [[5.277, 0.0, 0.0], [0.0, 3.05, 0.0], [0.0, 1.525, 23.842]], "atoms": ["Ga -0.471 1.525 -4.413", "N 2.875 1.525 -4.412", "Ga 2.161 0.000 -3.541", "N 0.235 0.000 -3.537", "Ga -0.474 0.000 -1.766", "N 2.890 0.000 -1.776", "Ga 2.185 1.525 -0.938", "N 0.229 1.525 -0.938", "Ga 0.277 1.525 0.949", "N 2.233 1.525 0.949", "Ga 2.936 3.050 1.777", "N -0.428 3.050 1.787", "Ga 0.301 3.050 3.552", "N 2.227 3.050 3.548", "Ga 2.933 1.525 4.424", "N -0.413 1.525 4.423"]}, "run_times": ["r²SCAN+rVV10 relaxation of the unit cell in our DFT code, with starts or steps proposed by the learned potential PET-MAD, and its Berry phases, 2 runs (4 atoms): 25 to 28 s each on 8 vCPUs (AMD EPYC).", "r²SCAN+rVV10 relaxations and elastic bands of a clean wall in our DFT code, with starts or steps proposed by the learned potential PET-MAD (36 atoms): 568 s on 8 vCPUs (AMD EPYC).", "r²SCAN+rVV10 single points in our DFT code, with a search for lower electronic states (36 atoms): 42 s on 8 vCPUs (AMD EPYC).", "LDA relaxation of the unit cell in our DFT code, with starts or steps proposed by the learned potential PET-MAD, and its Berry phases, 2 runs (4 atoms): 28 to 38 s each on 8 vCPUs (AMD EPYC).", "LDA single points in our DFT code, with a search for lower electronic states (36 atoms): 31 s on 8 vCPUs (AMD EPYC).", "HSE06 relaxation of the unit cell in our DFT code, with starts or steps proposed by the learned potential PET-MAD, 2 runs (4 atoms): 28 to 42 s each on 8 vCPUs (AMD EPYC).", "HSE06 single points in our DFT code, with a search for lower electronic states (36 atoms): 23 s on one H200.", "r²SCAN relaxation of the unit cell in our DFT code, with starts or steps proposed by the learned potential PET-MAD, and its Berry phases, 2 runs (4 atoms): 24 to 25 s each on 8 vCPUs (AMD EPYC).", "r²SCAN relaxations and elastic bands of a clean wall in our DFT code, with starts or steps proposed by the learned potential PET-MAD (36 atoms): 641 s on 8 vCPUs (AMD EPYC).", "r²SCAN single points in our DFT code, with a search for lower electronic states (36 atoms): 34 s on 8 vCPUs (AMD EPYC).", "PBEsol relaxation of the unit cell in our DFT code, with starts or steps proposed by the learned potential PET-MAD, and its Berry phases, 2 runs (4 atoms): 22 to 32 s each on 8 vCPUs (AMD EPYC).", "PBEsol relaxations and elastic bands of a clean wall in our DFT code, with starts or steps proposed by the learned potential PET-MAD (36 atoms): 492 s on 8 vCPUs (AMD EPYC).", "PBEsol single points in our DFT code, with a search for lower electronic states (36 atoms): 26 s on 8 vCPUs (AMD EPYC)."]}